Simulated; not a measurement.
{"formula": "CeScS3", "space_group": "Pnma", "property": "magnetic ground state among collinear orders", "method": {"name": "r²SCAN", "program": "dft", "known_error": "On compounds of Ce, Yb and the actinides in our tests, it told rightly whether a magnet has a net moment or is an antiferromagnet in 29 of 41, and gave moments to 30 of 43 that have no magnetic order."}, "notes": ["The moments are spins alone, and a site's is that within a sphere whose radius is about 0.4 of its atom's shortest bond.", "r²SCAN leaves the 4f electron of trivalent Ce at the Fermi level, which can make an insulator a metal. A partly filled 4f shell has several states in r²SCAN, and a calculation can end in one that is up to 0.1 eV per atom above the lowest.", "The moment on Ce is the spin alone, without the orbital moment, which opposes the spin and is usually larger."], "caution": "Some of these results are doubtful; see the notes after them.", "values": {"magnetic_order": "antiferromagnetic", "kind_of_order_is_decided_in_this_method": false, "net_moment_μB_per_formula_unit": 0.0, "site_moments_μB": {"Ce": [0.97, -0.97]}, "list_of_orders": [{"order": "the ground state's order (spins opposed in all of the Ce–Ce pairs at 4.57 Å, all at 5.01 Å, all at 5.17 Å and none at 6.20 Å)", "energy_meV_per_magnetic_atom": -0.5}, {"order": "spins opposed in all of the Ce–Ce pairs at 4.57 Å, half at 5.01 Å, all at 5.17 Å and half at 6.20 Å", "energy_meV_per_magnetic_atom": -0.5}, {"order": "spins opposed in all of the Ce–Ce pairs at 4.57 Å, none at 5.01 Å, all at 5.17 Å and all at 6.20 Å", "energy_meV_per_magnetic_atom": -0.4}, {"order": "spins opposed in all of the Ce–Ce pairs at 4.57 Å, half at 5.01 Å, none at 5.17 Å and half at 6.20 Å", "energy_meV_per_magnetic_atom": -0.4}, {"order": "parallel spins", "energy_meV_per_magnetic_atom": 0}]}, "structure": {"cell": {"a": 7.184, "b": 9.58, "c": 6.533}, "sites": [["Ce", "4c", 0.0964, 0.25, 0.4659], ["Sc", "4a", 0, 0, 0], ["S", "4c", 0.4636, 0.25, 0.6245], ["S", "8d", 0.188, 0.5605, 0.6796]], "relaxed_in": "r²SCAN", "starting_structure": "a calculated one from the Materials Project"}, "ground_state": {"method": "r²SCAN", "program": "dft", "energy_above_hull_meV_per_atom": 0}, "notes_on_the_results": {"notes": ["By their coarse meshes of k-points, the list's energies can be several meV off.", "The lowest orders that were compared lie within 1 meV per magnetic atom of each other, so in this method the crystal would order only below about 10 K, if at all, unless other pairs of spins couple more strongly.", "The magnetic order is undecided, since the lowest states are too close to rank with confidence. One of them has a net moment of 0.5 μB per formula unit, and the values are for another. Spins are opposed in all of the Ce–Ce pairs at 4.57 Å and in all at 5.01 Å. The spins form alternating (011) layers, 2.3 to 3.1 Å apart. The pairs that S bridges at over 140° are Ce–S–Ce at 6.20 Å (153°), all parallel.", "This is the lowest state found from 15 collinear starts. The list's distances and energies, per Ce, are from rougher runs with fewer k-points, on the structure relaxed from parallel spins. With the full k-points, and relaxed only where that promised a gain, this state lies 0.5 meV per Ce below parallel spins. Relaxing this order promised next to no gain, so its structure is the one to which the parallel start relaxed. The gap depends on the order: in r²SCAN and on the same k-points, another state, with a net moment of 0.5 μB per formula unit, has a gap that is 0.12 eV narrower. In the rougher runs, an opposed order at −0.5 meV per Ce has a gap in r²SCAN that is 0.19 eV wider than parallel spins'. The list leaves out further states, from −0.3 up.", "Beside the open 4f shell of trivalent Ce, the gap in r²SCAN usually opens at the 4f levels, and one of this size was typically a third of HSE06's in our tests."]}}